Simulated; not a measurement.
{"formula": "K4NdEr3Se8", "space_group": "R-3m", "property": "effective masses", "method": {"name": "r²SCAN+rVV10 without spin–orbit coupling or phonons, as the bare bands' conductivity masses, averaged over each edge's carriers at 300 K", "program": "Our DFT code and BoltzTraP2 26.3.1", "known_error": "We have no test with 4f electrons in the core, and in our tests against HSE06 with spin–orbit coupling, r²SCAN's mean masses were 8% off for the electrons of 12 semiconductors and 13% off for the holes of nine, which were mostly too light."}, "notes": ["A carrier's mass is the harmonic mean over directions.", "The distance to the next band is the least at one k-point, among the states within 0.1 eV of the edge.", "Real 4f levels, which are left out, can lie within the gap, and then take the place of a band edge.", "Spin–orbit coupling splits a degenerate valence top, and can make the holes' density-of-states mass lighter.", "The calculated cell is nearly 4 copies of a smaller one. That folds the bands, so the next band can be the same one, brought from another wavevector.", "The remaining notes are on the crystal's structure and ground state.", "Nd and Er are calculated as trivalent, with their 4f electrons held in the core, so those moments and levels are left out. Their PAW files are pslibrary's, regenerated with an added f projector that was set by agreement with VASP.", "The gap in r²SCAN+rVV10 is usually too narrow, but the 4f levels that are left out, above all Pr's and Tb's, can really lie inside a wide gap, and make the real one narrower still."], "values": {"electron_mass_mₑ": 0.57, "electron_masses_by_direction_mₑ": {"in the ab plane": 0.5, "along c": 0.78}, "electron_density_of_states_mass_mₑ": 1.2, "effective_density_of_conduction_states_at_300_K_per_cm3": 3.1e+19, "distance_to_the_next_conduction_band_eV": 0.0, "hole_mass_mₑ": 0.69, "hole_masses_by_direction_mₑ": {"in the ab plane": 0.5, "along c": 2.9}, "hole_density_of_states_mass_mₑ": 1.3, "effective_density_of_valence_states_at_300_K_per_cm3": 3.9e+19, "distance_to_the_next_valence_band_eV": 0.0}, "structure": {"cell": {"a": 8.352, "c": 22.67}, "sites": [["K", "3a", 0, 0, 0], ["K", "9e", 0.5, 0, 0], ["Nd", "3b", 0, 0, 0.5], ["Er", "9d", 0.5, 0, 0.5], ["Se", "6c", 0, 0, 0.2349], ["Se", "18h", 0.162, 0.838, 0.097]], "relaxed_in": "r²SCAN+rVV10", "starting_structure": "a calculated one from the Alexandria database"}, "ground_state": {"method": "r²SCAN+rVV10", "program": "our DFT code", "energy_above_hull_meV_per_atom": 5, "magnetic_order_without_4f_moments": "none"}, "notes_on_the_results": {"notes": ["Two bands meet at the conduction bottom, to within 5 meV.", "Two bands meet at the valence top, to within 5 meV."]}, "run_times": {"this_property": ["Our DFT code, r²SCAN+rVV10 single point with band energies, 6 runs (16 atoms, 25 k-points): from 19 s (bands at 19 k-points) to 53 s (bands at 320 k-points) on 16 vCPUs (Intel Xeon), summing to 3.0 min.", "BoltzTraP2, band interpolation and Boltzmann transport (16 atoms, 6 bands, 522 irreducible k-points): 18 s on 4 vCPUs (AMD EPYC).", "Together these used 50 vCPU-minutes."]}}